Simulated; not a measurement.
{"formula": "MnGe", "space_group": "C2/m", "property": "Bader charges", "method": {"name": "r²SCAN, with Bader's analysis of the density", "program": "our DFT code", "known_error": "In our tests on over 100 crystals, our DFT code's and VASP's mean charges of an element differed by 0.01 e in the median, and by about 0.3 e at most, in perchlorates, where our DFT code's match a calculation with all the electrons."}, "notes": ["Sites are numbered by element in the order of the structure's list, and are given only where an element's atoms differ by 0.05 e or more.", "A Bader charge is not an oxidation state: in a salt it's usually smaller, and in an alloy it also counts how the atoms share the space.", "Our own script averages the atoms' charges, and gives any maximum of the density on a bond between two like atoms of a non-metal or metalloid to those atoms.", "Electrons between the atoms, as in an electride, count as an atom's unless the density has a maximum there.", "The remaining notes are on the crystal's structure and ground state.", "r²SCAN can give a metal moments that are too large, or that the real one lacks, and can choose the wrong order.", "r²SCAN's large moments on Mn made several metals' volumes over 5% too large in our tests."], "caution": "The crystal's structure or ground state is in some doubt; see the notes after the results.", "structure": {"cell": {"a": 12.15, "b": 3.611, "c": 6.471, "beta": 114.19}, "sites": [["Mn", "2a", 0, 0, 0], ["Mn", "2c", 0, 0, 0.5], ["Mn", "4i", 0.2473, 0, 0.3146], ["Ge", "4i", 0.1763, 0, 0.8889], ["Ge", "4i", 0.413, 0, 0.7055]], "relaxed_in": "r²SCAN", "starting_structure": "a calculated one from the Open Quantum Materials Database"}, "values": {"mean_charges_e": {"Mn": 0.63, "Ge": -0.63}, "charges_of_unlike_sites_e": {"Mn1": 0.54, "Mn2": 0.76, "Mn3": 0.61, "Ge1": -0.49, "Ge2": -0.77}, "mean_basin_volumes_Å3": {"Mn": 12.5, "Ge": 19.8}}, "ground_state": {"method": "r²SCAN", "program": "our DFT code", "energy_above_hull_meV_per_atom": 53, "magnetic_order": "antiferromagnetic"}, "notes_on_the_results": {"notes": ["The remaining notes are on the crystal's structure and ground state.", "The crystal's relaxation moved far from the starting structure.", "Another structure of this formula, one built by analogy with a form of NiGe, in space group P6_3/mmc, lies 22 meV per atom below the crystal."]}, "run_times": {"this_property": ["Our DFT code, r²SCAN single point with Bader charges (16 atoms, 336 k-points, spin-polarised): 90 s on 16 vCPUs (AMD EPYC)."]}}